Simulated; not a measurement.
{"formula": "Cr3Fe3SiAs2", "space_group": "P-62m", "property": "plasma frequency and Fermi velocity", "method": {"name": "r²SCAN", "program": "The DFT code and BoltzTraP2 26.3.1", "known_error": "In our tests on 28 metals, its plasma frequencies missed the measured ones by 13% in the median and were mostly too high, most of all in the magnets Fe and FeSn, at 1.7 and 2.6 times the measured."}, "notes": ["BoltzTraP2 interpolated the bands from 392 irreducible k-points. The sums over the Fermi surface are at 300 K, without spin–orbit coupling. The plasma frequency is Drude's, unscreened. All electrons are taken to have one mean free path λ, which isn't calculated. Correlations that make electrons heavier are left out.", "These are the figures of the magnetic order that is given, and can change much with that order.", "The remaining notes are on the crystal's structure and ground state.", "r²SCAN puts the magnetic metals Cr, Fe and Co too low in energy beside many of their compounds, so one that has been made can seem unstable, most of all where that element is among its competing phases.", "r²SCAN can give a metal moments that are too large, or that the real one lacks, and can choose the wrong order.", "r²SCAN's large moments on Cr made several metals' volumes over 5% too large in our tests."], "caution": "The crystal's structure or ground state is in some doubt; see the notes after the results.", "values": {"plasma_frequency_eV": 1.6, "rms_fermi_velocity_1e5_m_per_s": 1.49, "resistivity_times_mean_free_path_1e-16_ohm_m2": 31.3, "lowest_plasma_frequency_eV": 1.55, "highest_plasma_frequency_eV": 1.62, "resistivity_times_mean_free_path_along_best_axis_1e-16_ohm_m2": 30.7, "resistivity_times_mean_free_path_along_worst_axis_1e-16_ohm_m2": 32.7}, "structure": {"cell": {"a": 6.233, "c": 3.543}, "sites": [["Cr", "3f", 0.3958, 0, 0], ["Fe", "3g", 0.7557, 0, 0.5], ["Si", "1a", 0, 0, 0], ["As", "2d", "1/3", "2/3", 0.5]], "relaxed_in": "r²SCAN", "starting_structure": "a calculated one from the Materials Project"}, "ground_state": {"method": "r²SCAN", "program": "dft", "energy_above_hull_meV_per_atom": 103, "magnetic_order": "antiferromagnetic"}, "notes_on_the_results": {"notes": ["The plasma frequency is 1.62 eV in the ab plane and 1.55 along c, with a root mean square of 1.60. On their own k-mesh, these sums have 0.59 states per eV and atom at the Fermi level.", "The resistivity times λ is 30.7 × 10⁻¹⁶ Ω m² in the ab plane and 32.7 along c, with a harmonic mean of 31.3.", "The remaining notes are on the crystal's structure and ground state.", "A non-collinear magnetic order, of which none was calculated, is likely to be lower.", "In its magnetic order, a distortion strains the crystal by up to 0.4% and shifts atoms by up to 0.07 Å, which is averaged out in the structure that is given."]}, "run_times": {"this_property": ["r²SCAN single point with band energies, 5 runs (18 atoms, 448 k-points, spin-polarised): from 53 s (bands at 165 k-points) to 5.1 min (bands at 320 k-points) on 16 vCPUs, summing to 11 min.", "BoltzTraP2, band interpolation and Boltzmann transport, 3 runs (18 atoms, 16 bands): from 6 s (70 irreducible k-points) to 9 s (392 irreducible k-points) on 4 vCPUs (AMD EPYC), summing to 23 s.", "Together these used 3.0 vCPU-hours."]}}